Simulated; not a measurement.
{"material": "amorphous Nb₆₃Al₃₇ oxide", "family": "optical oxide films and glasses", "design": {"base": "Nb", "second": "Al", "second_percent": 37, "third": null, "third_percent": 0, "fourth": null, "fourth_percent": 0}, "nominal_atomic_percent": {"Al": 11.82, "Nb": 20.13, "O": 68.05}, "method": "One cell of this glass, which learned potentials quenched from the melt and DFT then relaxed. One cell's values scatter about the glass's. Springs kept the hot anions from pairing. So fast a quench leaves more disorder than a real glass has, and the composition may really crystallise or unmix. VASP then calculated the cells in r²SCAN+rVV10 at one k-point, without spin. A cell counts as relaxed if no force is over 0.15 eV/Å. A learned potential proposes how the ions follow a strain or a field, and directions in which it slides are pinned. That can leave one cell's modulus a fifth too high. The moduli are Voigt's averages, an upper bound. Neighbours are counted within 1.32 times the cation's usual distance to its three nearest anions, and their means are over the cations. The mean bond length averages each kind of bond's median. The formation energy is from the elements' crystals and molecules, whose runs had their own cutoff and k-meshes, with no correction. The electrons' responses are plain r²SCAN's. The spectrum is of independent electrons on a finer mesh, with the empty bands raised by HSE06's shift. Tauc's line is fitted where α is 30,000 to 200,000 per cm, and no gap is given where it ends well below the cells' lowest transitions. The index is at 633 nm, from ε∞ in a finite field, with that spectrum's dispersion.", "check_against_measurements": {"summary": "Against measurements on dense films and bulk glasses of oxides and oxynitrides, this method's mean error, and its root-mean-square error in a change, were: density 1% low and 5% (45 cases); Young's modulus 18% low and 21% (29 cases); index 1% high and 3% (34 cases); dielectric constant κ 3% low and 37% (76 cases); Tauc gap 13% low and 23% (31 cases, and 1 with no value). Over amorphous materials of all sorts, they were 1% high and 2% for 50 bond lengths, and 1% high and 13% for 53 coordination numbers. No formation energy or thermal conductivity was compared.", "properties": {"density": {"bar": "met", "least_change_taken_as_resolved": "12%"}, "Young's modulus": {"bar": "missed, with an error in a change of 21% (23% among films), against a bar of 11% and 64% for predicting no change", "least_change_taken_as_resolved": "26%"}, "refractive index": {"bar": "missed, with an error in a change of 4.1% among films, against a bar of 3.5% and 19% for predicting no change", "least_change_taken_as_resolved": "7%"}, "dielectric constant κ": {"bar": "missed, with an error in a change of 37% (45% among films), against a bar of 15% and 90% for predicting no change", "least_change_taken_as_resolved": "57%"}, "Tauc gap": {"bar": "missed, with an error in a change of 23%, against a bar of 9% and 39% for predicting no change", "least_change_taken_as_resolved": "26%"}, "mean bond length": {"bar": "missed, with an error in a change of 2.7% among films, against a bar of 2% and 22% for predicting no change", "least_change_taken_as_resolved": "4%"}, "mean coordination number": {"bar": "missed, with an error in a change of 13% (15% among films), against a bar of 10% and 69% for predicting no change", "least_change_taken_as_resolved": "17%"}}}, "doubts": [], "atoms_in_the_cell": {"Al": 12, "Nb": 20, "O": 68}, "density_g_per_cm3": 4.183, "youngs_modulus_gpa": 108.695, "mean_coordination": 5.406, "mean_bond_length_angstrom": 1.921, "formation_energy_ev_per_atom": -2.954, "static_dielectric_constant": 19.288, "refractive_index": 2.067, "tauc_gap_ev": 4.081, "bulk_modulus_gpa": 84.949, "shear_modulus_gpa": 42.236, "electronic_dielectric_constant": 4.08, "hse06_gap_between_levels_at_gamma_ev": 4.136, "failures": [], "structure_from_the_learned_potential": {"cubic_cell_side_angstrom": 10.922, "positions_angstrom": {"Al": [[4.513, 8.466, 9.633], [2.808, 3.252, 7.617], [1.225, 8.308, 10.08], [8.513, 6.412, 3.014], [6.962, 10.65, 10.73], [3.555, 4.119, 4.553], [8.626, 1.219, 2.218], [9.762, 7.44, 8.824], [8.711, 9.226, 1.823], [5.926, 1.959, 0.799], [10.778, 9.393, 7.01], [4.75, 0.699, 8.812]], "Nb": [[3.361, 6.579, 1.048], [10.071, 10.705, 9.692], [2.82, 9.351, 7.356], [5.624, 4.701, 1.947], [0.27, 3.406, 5.052], [4.356, 7.588, 4.399], [0.625, 4.744, 9.336], [7.834, 7.922, 6.001], [3.682, 0.027, 2.741], [0.71, 7.478, 2.64], [6.922, 3.207, 4.202], [8.248, 4.375, 7.251], [1.252, 3.968, 2.011], [5.329, 4.957, 9.513], [6.908, 7.711, 0.028], [10.64, 10.782, 3.788], [1.119, 0.661, 0.964], [4.45, 1.316, 5.944], [7.868, 0.514, 7.428], [1.86, 6.469, 6.131]], "O": [[2.942, 10.897, 0.993], [5.947, 0.81, 7.487], [1.81, 5.826, 2.211], [8.208, 7.472, 1.64], [10.476, 8.983, 2.395], [6.231, 5.946, 0.569], [8.315, 2.243, 7.182], [1.731, 7.779, 0.847], [1.895, 2.38, 1.156], [3.404, 5.709, 10.409], [5.536, 0.872, 10.342], [4.151, 9.987, 8.72], [9.762, 10.793, 7.666], [10.691, 3.651, 2.952], [4.692, 6.678, 2.751], [1.869, 5.46, 7.667], [8.394, 2.304, 3.583], [3.5, 1.162, 4.276], [7.328, 5.15, 3.192], [5.969, 7.629, 5.244], [5.09, 0.934, 2.076], [10.776, 1.477, 4.679], [0.308, 6.732, 9.587], [7.617, 9.806, 6.298], [8.008, 0.274, 9.309], [8.512, 7.597, 4.378], [5.445, 3.594, 0.044], [10.385, 1.041, 1.93], [10.749, 8.954, 8.974], [6.068, 1.653, 4.98], [10.258, 6.297, 2.903], [4.218, 4.249, 8.323], [0.712, 5.443, 5.173], [3.787, 4.624, 1.713], [9.171, 9.913, 0.186], [1.466, 10.839, 2.916], [1.315, 3.054, 6.482], [0.436, 4.489, 0.251], [2.072, 3.57, 3.819], [10.874, 1.316, 10.3], [9.88, 4.623, 8.453], [5.109, 4.013, 3.808], [5.478, 6.896, 9.256], [10.595, 9.694, 5.235], [9.603, 4.019, 5.788], [1.11, 8.056, 6.854], [1.384, 10.432, 7.358], [6.261, 9.179, 9.812], [3.448, 5.82, 5.01], [3.802, 3.176, 6.015], [6.98, 9.412, 1.148], [3.931, 10.436, 6.192], [3.605, 1.631, 7.864], [8.711, 10.559, 3.085], [7.552, 1.135, 0.858], [2.715, 8.209, 9.1], [6.994, 4.374, 8.715], [0.873, 10.03, 10.723], [4.208, 9.283, 3.5], [8.334, 7.332, 9.822], [6.524, 3.052, 2.11], [9.448, 8.034, 7.164], [3.467, 7.897, 6.192], [1.75, 3.346, 9.066], [4.454, 8.051, 0.458], [6.981, 4.068, 5.84], [7.833, 6.214, 6.937], [1.828, 7.788, 4.044]]}}, "structure_relaxed_by_dft": {"cubic_cell_side_angstrom": 10.909, "positions_angstrom": {"Al": [[4.512, 8.437, 9.607], [2.797, 3.185, 7.625], [1.193, 8.3, 10.081], [8.516, 6.395, 2.994], [7.014, 10.618, 10.715], [3.575, 4.107, 4.584], [8.645, 1.242, 2.204], [9.721, 7.418, 8.804], [8.691, 9.224, 1.825], [5.929, 1.931, 0.778], [10.747, 9.387, 6.992], [4.764, 0.67, 8.794]], "Nb": [[3.375, 6.578, 1.061], [10.051, 10.706, 9.654], [2.792, 9.356, 7.363], [5.595, 4.647, 1.941], [0.268, 3.42, 5.027], [4.309, 7.579, 4.413], [0.636, 4.758, 9.315], [7.805, 7.906, 5.974], [3.672, 0.016, 2.732], [0.728, 7.486, 2.659], [6.931, 3.208, 4.21], [8.228, 4.367, 7.258], [1.3, 3.985, 2.007], [5.299, 4.946, 9.506], [6.89, 7.692, 0.047], [10.656, 10.782, 3.771], [1.14, 0.669, 0.936], [4.469, 1.304, 5.928], [7.861, 0.523, 7.383], [1.853, 6.462, 6.147]], "O": [[2.922, 10.841, 0.954], [5.935, 0.814, 7.458], [1.838, 5.852, 2.235], [8.204, 7.458, 1.623], [10.466, 8.975, 2.37], [6.137, 5.93, 0.572], [8.288, 2.274, 7.2], [1.727, 7.777, 0.865], [1.944, 2.369, 1.191], [3.378, 5.716, 10.4], [5.564, 0.841, 10.311], [4.206, 9.934, 8.664], [9.746, 10.809, 7.63], [10.711, 3.668, 2.944], [4.652, 6.65, 2.762], [1.826, 5.5, 7.719], [8.414, 2.34, 3.557], [3.539, 1.192, 4.238], [7.332, 5.125, 3.14], [5.943, 7.598, 5.231], [5.077, 0.874, 2.013], [10.79, 1.489, 4.668], [0.279, 6.749, 9.61], [7.585, 9.785, 6.275], [7.997, 0.295, 9.256], [8.493, 7.581, 4.348], [5.444, 3.566, 0.055], [10.403, 1.049, 1.926], [10.697, 8.951, 8.954], [6.105, 1.631, 4.959], [10.265, 6.294, 2.896], [4.172, 4.217, 8.34], [0.68, 5.48, 5.182], [3.751, 4.587, 1.697], [9.085, 9.929, 0.158], [1.506, 10.809, 2.91], [1.336, 3.087, 6.46], [0.513, 4.515, 0.267], [2.097, 3.592, 3.833], [10.881, 1.322, 10.262], [9.854, 4.644, 8.466], [5.116, 4.013, 3.822], [5.442, 6.877, 9.212], [10.596, 9.693, 5.219], [9.585, 4.008, 5.781], [1.111, 8.081, 6.83], [1.355, 10.442, 7.418], [6.293, 9.148, 9.805], [3.437, 5.791, 5.067], [3.827, 3.149, 6.035], [6.951, 9.392, 1.176], [3.874, 10.438, 6.169], [3.586, 1.581, 7.872], [8.719, 10.568, 3.077], [7.569, 1.145, 0.844], [2.689, 8.238, 9.113], [6.958, 4.379, 8.711], [0.818, 10.001, 10.721], [4.204, 9.271, 3.51], [8.304, 7.293, 9.817], [6.459, 2.986, 2.146], [9.424, 8.038, 7.142], [3.469, 7.886, 6.227], [1.703, 3.311, 9.045], [4.469, 8.053, 0.449], [6.944, 4.073, 5.854], [7.849, 6.206, 6.923], [1.895, 7.782, 4.051]]}}, "run_times": ["melt and quench on the learned potential PET-MAD-S 1.6 (with VASP's single points, to correct its pressure), 6 runs (100 to 101 atoms): 7,732 to 10,149 s each on 4 vCPUs (AMD EPYC).", "r²SCAN+rVV10 relaxation in VASP, 6 runs (100 to 101 atoms): 393 to 802 s each on 16 vCPUs (AMD EPYC).", "r²SCAN response to a field in VASP, 4 runs (100 atoms): 1,890 to 4,296 s each on 16 vCPUs (AMD EPYC, Intel Xeon).", "r²SCAN+rVV10 force constants in VASP, 4 runs (100 atoms): 564 to 943 s each on 16 vCPUs (AMD EPYC, Intel Xeon).", "r²SCAN+rVV10 elastic constants in VASP, 6 runs (100 to 101 atoms): 913 to 1,555 s each on 16 vCPUs (AMD EPYC, Intel Xeon).", "HSE06 levels in VASP, 4 runs (100 atoms): 256 to 316 s each on 16 vCPUs (AMD EPYC).", "r²SCAN optical spectrum in VASP, 4 runs (100 atoms): 572 to 1,257 s each on 16 vCPUs (AMD EPYC, Intel Xeon).", "r²SCAN response to a field in VASP (again, by damped steps, as the Born charges had missed their sum rule) (100 atoms): 6,259 s on 16 vCPUs (AMD EPYC).", "r²SCAN response to a field in VASP (again, by damped steps, as the Born charges had missed their sum rule), with no result: 6,964 s on 16 vCPUs (AMD EPYC)."]}